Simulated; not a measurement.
{"step": "SiICH2CHCH2* → SiCH2CHCH2* + I*", "face": "CoSi(100)", "about": "Part of a network of reactions for the thermal atomic layer deposition of CoSi on itself. The slab was cut from the crystal at rev-vdW-DF2's lattice (a = 4.419 Å), and is 7.5 Å thick, with its lowest 50% of atoms held and Co and Si outermost. In rev-vdW-DF2 it had the lowest surface energy, by only 1 to 3%, of 29 endings of 6 low-index faces that aren't polar, each in its smallest cell, at chemical potentials midway between those of the film's equilibria with its two neighbouring solids. In rev-vdW-DF2's tests of this slab with Cl, CO and an adatom, a finer k-mesh than the energies' moved an energy of adsorption by up to 0.008 eV (0.5%), a wider cell (where the site was the same) by 0.005 eV (0.3%), and more held layers by 0.01 eV (0.7%), where the percentages are of those energies' mean size. The clean slab has no moment in rev-vdW-DF2, but r²SCAN+rVV10 has a magnetic state that is 20 meV an atom lower, which isn't used.", "method": "Plane-wave PAW DFT in our DFT code. rev-vdW-DF2 made the structures and vibrations, from starts that learned potentials proposed, and r²SCAN+rVV10, optB88-vdW and RPBE are single points on those structures. optB88-vdW is close kin to rev-vdW-DF2, so their agreement shows little, and RPBE has no dispersion, so it binds large fragments too weakly. A star marks what is adsorbed. Each fragment is alone in its cell on a clean face, where a film that grows is crowded and rough. Energies are electronic, with no zero-point energy unless they say so. The slab is Co48Si48, with its lowest 48 atoms held, in a cell of 1.17 nm² by 25 Å, with a dipole correction. Its k-mesh is 2×2 shifted for structures and 3×3 for energies, which are extrapolated from a Gaussian smearing of 0.2 eV. Each energy had a search for lower electronic states. rev-vdW-DF2's also tested for a magnet, and the other methods have spin only where it found one. Wavenumbers are with the slab held still, so by the reduced mass the stretch of a bond to one of its atoms is too low, by up to about half where that atom is much the lighter. Reactants and products are each at their lowest found, and apart, from runs that aren't among those timed here. Atoms count as bonded within 1.22 times the sum of their covalent radii plus 0.1 Å, and hollows of different stacking aren't told apart.", "search": "The learned potential PET-MAD began 18 scans and 40 guesses with the bonds half made, and refined the lowest, which it also tried at 24 other places. Another learned potential climbed from 32 copies of the lowest tops. DFT tried 3 of the lowest paths, and a lower one may exist. Moves between sites and conformers are taken to be faster than the step. One calculator jumped between all these structures, which is the likely cause of any warning on its trajectory's energy.", "known_errors": ["Against 15 barriers of small molecules on Ru, Rh, Ir and NiAl, derived from measurements (three are those of functionals that match molecular beams, one of them RPBE), the mean absolute error was 0.41 eV (46% of the mean size) in rev-vdW-DF2, 0.50 (55%) in r²SCAN+rVV10, 0.35 (39%) in optB88-vdW and 0.16 (18%) in RPBE. On average rev-vdW-DF2 put the 7 from the gas 0.56 eV (77%) too low, the 5 splittings on the surface 0.29 eV (31%) too low and the 3 recombinations 0.28 eV (22%) too high. In rev-vdW-DF2, 29 differences between them of over 0.2 eV (0.87 on average) were 58% off, and 86% had the right sign. So rev-vdW-DF2 missed our pass mark (0.2 eV and 25%, with differences under 50% off and 85% right in sign). RPBE met it. Trends between faces are barely tested. No measured case had a halogen, a precursor or a large ligand, or was on Mo or a silicide.", "A random 162 steps were searched again on PET-MAD alone, about three times as hard and from another seed. In rev-vdW-DF2 its top was over 0.1 eV lower (about 14% of a typical barrier) in 24, and that much higher in 11. Only 10 of the lower ones were converged saddles that lead to the products, and those were at most 0.5 eV lower.", "As a test of the program alone, VASP made r²SCAN+rVV10 single points on the same structures for 1099 steps of smaller fragments without spin. Its barriers differed from our DFT code's by a mean 0.004 eV (0.6% of their mean size), and by at most 0.03."], "outcome": "The top is a saddle that was converged on DFT's forces, with a negative curvature along its mode. DFT relaxations from its two sides gave the structures before and after it. Those could stop at 0.05 eV/Å, so either may be a shelf and no true minimum.", "top_above_the_reactants_eV": {"rev-vdW-DF2": 0.41, "r²SCAN+rVV10": 0.37, "optB88-vdW": 0.37, "RPBE": 0.42, "range": "0.05 eV, 13% of their mean size (0.04 eV without RPBE)"}, "reaction_energy_eV": {"rev-vdW-DF2": 0.33, "r²SCAN+rVV10": 0.36, "optB88-vdW": 0.3, "RPBE": 0.2, "range": "0.16 eV, 54% of their mean size (0.06 eV without RPBE)", "signs": "agree"}, "rates": {"about": "By transition-state theory, at kT/h over the highest in free energy of the top and the two sides, with no tunnelling, diffusion or count of equivalent paths. Where two fragments meet, a constant is per site, and is to be multiplied by both coverages. The adsorbate's atoms vibrate harmonically on a rigid slab, with imaginary modes and those under 50 cm⁻¹ raised to that, which understates the entropy of what is loosely bound.", "°C": [200, 300, 400], "forward": {"rev-vdW-DF2_zero_point_change_to_the_top_eV": -0.01, "rev-vdW-DF2_prefactor_over_the_top_at_300_°C_per_s": "1.6e+12", "log10_rate_constant_per_s": {"rev-vdW-DF2": [8.0, 8.7, 9.2], "r²SCAN+rVV10": [8.3, 9.0, 9.5], "optB88-vdW": [8.4, 9.1, 9.5], "RPBE": [7.8, 8.6, 9.1], "range": [0.6, 0.5, 0.4], "range_without_RPBE": [0.4, 0.4, 0.3]}}, "backward": {"rev-vdW-DF2_zero_point_change_to_the_top_eV": 0.0, "rev-vdW-DF2_prefactor_over_the_top_at_300_°C_per_s": "1.1e+12", "log10_rate_constant_per_s": {"rev-vdW-DF2": [11.2, 11.3, 11.5], "r²SCAN+rVV10": [11.9, 11.9, 11.9], "optB88-vdW": [11.4, 11.5, 11.6], "RPBE": [9.7, 10.1, 10.4], "range": [2.2, 1.8, 1.5], "range_without_RPBE": [0.7, 0.6, 0.4]}}}, "in_rev-vdW-DF2": {"apart": {"SiICH2CHCH2*": "C to 1 Co (×2); Si to 2 Co and 2 Si; I to 1 Co and 1 Si", "SiCH2CHCH2*": "C to 1 Co (×2); Si to 2 Co and 3 Si", "I*": "I to 1 Co and 1 Si"}, "along_the_path": {"before": {"eV_against_the_top_on_the_structures_mesh": -0.32, "parting_Si9–I10_Å": 2.74, "bonded": "C to 1 Co (×2); Si to 2 Co and 3 Si; I to 1 Co"}, "top": {"eV_against_the_top_on_the_structures_mesh": 0.0, "parting_Si9–I10_Å": 4.05, "bonded": "C to 1 Co (×2); Si to 2 Co and 3 Si; I to 1 Co"}, "after": {"eV_against_the_top_on_the_structures_mesh": -0.01, "parting_Si9–I10_Å": 4.32, "bonded": "C to 1 Co (×2); Si to 2 Co and 3 Si; I to 1 Co and 1 Si"}}, "at_the_top": {"bonds_to_the_slab_Å": {"C1–Co(s)": [2.07], "C4–Co(s)": [2.21], "Si9–Co(s)": [2.18, 2.27], "Si9–Si(s)": [2.55, 2.62, 2.91], "I10–Co(s)": [2.58]}, "own_bonds_Å": {"C1–C4": 1.41, "C4–C6": 1.51, "C6–Si9": 1.93}, "bader_charge_e": -0.12, "bader_charges_e": {"C1": -0.13, "C4": -0.1, "C6": -0.63, "Si9": 0.93, "I10": -0.38}, "work_function_eV": {"clean": 4.79, "with_it": 4.74}, "d_band_centre_of_the_bonded_atoms_when_clean_eV": -1.12, "largest_move_of_a_slab_atom_Å": 0.24, "wavenumbers_cm-1": "21i 31 112 116 127 164 206 234 267 347 392 419 659 726 732 860 893 920 999 1090 1147 1221 1358 1384 1457 2931 2981 3018 3024 3103", "structure_Å": "C1 0.00 0.00 2.13; H2 1.02 -0.32 2.35; H3 -0.23 1.05 2.33; C4 -1.05 -0.93 2.18; H5 -2.06 -0.54 2.33; C6 -0.92 -2.39 2.59; H7 0.13 -2.70 2.71; H8 -1.44 -2.55 3.55; Si9 -1.81 -3.41 1.22; I10 -0.19 -6.87 2.57; Co(s) -0.47 -0.32 0.13; Co(s) -1.01 -3.93 -0.84; Si(s) -2.12 -1.67 -0.71; Si(s) -2.63 -5.50 0.02; Si(s) 0.60 -2.41 -0.07; Co(s) -3.58 -3.31 -0.04; Co(s) -0.48 -6.48 0.04"}}, "run_times": ["a search for a fragment's poses with the learned potential PET-MAD (106 atoms): 1,100 s on 16 vCPUs (AMD EPYC).", "a search for a step's saddles with the learned potential PET-MAD (106 atoms): 1,395 s on 16 vCPUs (AMD EPYC).", "rev-vdW-DF2 search for a saddle and its ends in our DFT code, with the learned potential PET-MAD choosing the steps, 2 runs (106 atoms): 442 to 727 s each on 16 vCPUs (AMD EPYC).", "rev-vdW-DF2 relaxation of a slab in our DFT code (96 atoms): 26 s on 16 vCPUs (AMD EPYC).", "rev-vdW-DF2 single point on a slab in our DFT code, with a search for lower electronic states, 3 runs (96 to 106 atoms): 18 to 656 s each on 16 vCPUs (AMD EPYC).", "r²SCAN+rVV10 single point on a slab in our DFT code, with a search for lower electronic states, 2 runs (96 to 106 atoms): 173 to 178 s each on 16 vCPUs (AMD EPYC).", "optB88-vdW single point on a slab in our DFT code, with a search for lower electronic states, 2 runs (96 to 106 atoms): 42 to 59 s each on 16 vCPUs (AMD EPYC).", "RPBE single point on a slab in our DFT code, with a search for lower electronic states, 2 runs (96 to 106 atoms): 36 to 50 s each on 16 vCPUs (AMD EPYC).", "searches for saddles and their ends with a learned potential, and not DFT (106 atoms): 23 s on one shared H100.", "rev-vdW-DF2 force constants of an adsorbate by finite differences in our DFT code, 2 runs (106 atoms): 657 to 751 s each on 16 vCPUs (AMD EPYC)."]}